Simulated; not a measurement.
{"formula": "K2BaNp2S7", "space_group": "I4/mmm", "property": "refractive index and optical absorption", "method": {"name": "r²SCAN+rVV10 by independent particles, moved to HSE06's gap, without excitons, local fields, phonons or spin–orbit coupling", "program": "dft", "known_error": "We have no test on magnets, and in our tests on 54 other crystals with direct gaps over 1.2 eV, it missed the refractive index measured below the gap by 3% on average."}, "notes": ["In a magnet one shift for all transitions is crude, and those within an ion's own shell, which colour many such crystals, are missing. Its magnetic order, with its orbitals, has less symmetry than the given structure, and so adds to any difference between polarisations. Domains, or warmth, would average that part out. With Np, spin–orbit coupling could lower the edge by anything from almost nothing to about 1.2 eV, and no value from this spectrum is corrected for that. If p, d or f levels of Np form a band edge, spin–orbit coupling mixes them, which can brighten a weak or forbidden transition, though not one that parity forbids, and can shrink the spread between polarisations. r²SCAN+rVV10 misplaces the f levels of Np, so the transitions from or to them are unreliable.", "Spin–orbit coupling, which is left out, splits a partly filled f shell, and may change the gap and this spectrum markedly.", "The onsets share the error of HSE06's gap. We have no test on such magnets, and in our tests on four magnetic dioxides of actinides HSE06 missed the measured gap by 0.3 eV on average.", "The remaining notes are on the crystal's structure and ground state.", "A partly filled 5f shell has several states in r²SCAN, and a calculation can end in one that is up to 0.1 eV per atom above the lowest, with another gap and another ranking of the magnetic orders.", "The ground state's moments on neptunium are the spins alone, without the orbital moments that spin–orbit coupling brings. The real moments on neptunium, and their order, may be quite different, or they may vanish.", "r²SCAN puts the filled 5f levels of neptunium too high and the empty ones too low, so the real gap may be much wider than r²SCAN's.", "r²SCAN+rVV10 can choose the wrong magnetic order, or give one to a crystal that really has none."], "caution": "Some of these results are doubtful; see the notes after them.", "values": {"refractive_index_at_long_wavelengths": 2.76, "electronic_permittivity": 7.62, "refractive_index_at_589_nm": 2.57, "refractive_index_at_589_nm_by_polarisation": {"across c": 2.32, "along c": 3.0}, "birefringence_at_long_wavelengths": 0.083, "birefringence_at_589_nm": 0.764, "abbe_number": null, "onset_of_direct_absorption_at_1_per_μm_eV": 1.17, "onset_above_band_gap_eV": 0.0, "onset_of_direct_absorption_at_10_per_μm_eV": 1.42, "direct_absorption_at_589_nm_per_μm": 13, "efficiency_of_an_ideal_solar_cell_0.5_μm_thick_by_direct_absorption_percent": 32.9}, "structure": {"cell": {"a": 5.199, "c": 25.598}, "sites": [["K", "4e", 0, 0, 0.1811], ["Ba", "2a", 0, 0, 0], ["Np", "4e", 0, 0, 0.3994], ["S", "2b", 0, 0, 0.5], ["S", "4e", 0, 0, 0.3046], ["S", "8g", 0, 0.5, 0.0911]], "relaxed_in": "r²SCAN+rVV10", "starting_structure": "a calculated one from the Alexandria database"}, "ground_state": {"method": "r²SCAN+rVV10", "program": "dft", "energy_above_hull_meV_per_atom": 133, "magnetic_order": "antiferromagnetic", "kind_of_order_is_decided_in_this_method": false}, "notes_on_the_results": {"notes": ["Every transition is moved up by 0.55 eV, which makes the least direct gap 1.17 eV, as in HSE06. That is also its band gap.", "The transition across r²SCAN+rVV10's least direct gap, at Γ, is weak: its Kane energy 2|p|²/m is 0.06 eV, as a mean over polarisations (0.10 across c and 0.00 along c). The first transition at that point whose mean Kane energy is 1 eV or more lies 3.01 eV higher.", "Some polarisation reaches 1 per μm at 1.17 eV, and at 1.37 eV all of them do, a spread of 0.20 eV. By axis, it is first reached at 1.17 eV across c and 1.37 eV along c.", "Up to 8 eV, the mean ε₂, smoothed by 0.1 eV, has 5 peaks, of which the lowest in energy and the most prominent are 5.5 at 1.7 eV, 5.6 at 2.6 eV, 4.8 at 4.8 eV and 5.1 at 6.0 eV.", "Light of 589 nm lies above the direct gap, so the index there is the real part of a complex one, which we haven't tested and which can change fast with the wavelength. The mean index rises by 0.3170 from 656 to 486 nm, for an Abbe number of 5.0, which doesn't count, since the crystal absorbs at or near those wavelengths.", "Sunlight (AM1.5G) offers 41.4 mA/cm² above the band gap of 1.17 eV, of which a film 500 nm thick on a mirror, with no reflection at its front, absorbs 40.7. With only the radiative loss of a perfect absorber with that gap, a film's efficiency would be 32.9%.", "The order of its spins splits polarisations that the given structure makes alike, so the spread of the onsets is unsure, and the birefringence may owe something to that order.", "The remaining notes are on the crystal's structure and ground state.", "The magnetic order is undecided, since the states that were compared may fill their orbitals differently.", "A distortion to a lower symmetry strains the crystal by up to 0.6% and shifts atoms by up to 0.03 Å, which is averaged out in the structure that is given."]}, "run_times": {"this_property": ["HSE06 single point with band energies, 2 runs (12 atoms, 25 k-points, bands at 6 k-points, spin-polarised): 12 to 17 min each on 16 vCPUs.", "PBEsol+U single point, 2 runs (12 atoms, 9 k-points, spin-polarised): 6 to 61 s each on 4 vCPUs (AMD EPYC).", "PBEsol+U search for the lowest filling of the orbitals (12 atoms, 9 k-points, spin-polarised, light settings): 3.2 min on 4 vCPUs (AMD EPYC).", "r²SCAN+rVV10 single point with independent-particle optics, 2 runs (12 atoms, 100 k-points, spin-polarised): 3.1 min (1 k-point for the optics, 49 empty bands) and 23 min (91 empty bands, k·p interpolation between the k-points) on 16 vCPUs (Intel Xeon).", "Together these used 15 vCPU-hours."]}}